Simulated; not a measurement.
{"formula": "Si2ON2", "space_group": "Cmc2_1", "property": "a dopant's or impurity's charge states, levels and formation energy", "of": {"defect": "In on Si's site"}, "series": ["Guests on Si's site in Si2ON2 (Cmc2_1)", "In on Si's site in different crystals"], "results": {"r²SCAN": {"method": {"name": "r²SCAN supercell at one k-point, searched from several starting structures in PBEsol, corrected for its size, and set against HSE06's band edges, with the energies of the states that are stable or nearly so from a larger supercell of 160 atoms", "program": "VASP 6.6.1 for the supercells and the alignment of the band edges, and our DFT code for the host's permittivities, gap in HSE06 and competing phases, with our own scripts for the search, the relaxations and the size correction", "known_error": "As it's run here, 23 levels of single acceptors were 0.20 eV from measured ones on average, or 48% of their mean depth, and mostly too deep. It gave no value for 1 more, which may be the harder ones. The tests of the method as it's run here weren't blind: the calculation, and our rules for which values count, were refined after results on those cases had been seen, though nothing was fitted to them. With earlier builds and no larger supercell, a blind test missed our pass mark on 15 acceptors, whose depths were 0.20 eV from measured ones on average (75% of the mean depth), and mostly too large. Localised holes have come out as much as 0.8 eV too deep, which for Zn in Ga₂O₃ was 108% of the measured depth. Formation energies were checked only for 8 interstitial 3d metals in Si, and were 0.43 eV (16%) from measured ones on average, and mostly too low.", "formation_energies": "They are VASP's, all lowered by 0.11 eV, which is our DFT code's difference from it on single points at a charge of −1, each with its own elements. That is because VASP's PAW files here are lighter."}, "values": {"host_band_gap_in_HSE06_eV": 6.62, "stable_charges": [0, -1, -3], "further_charges_may_be_stable": true, "transition_levels": [{"charges": "0/-1", "rests_on": "the carrier's orbital in the distorted cell without it, which avoids self-interaction", "above_valence_band_eV": 1.45, "below_conduction_band_eV": 5.16, "kind": "hole localised at the defect"}, {"charges": "-1/-3", "above_valence_band_eV": 5.71, "below_conduction_band_eV": 0.91}], "formation_energy_with_fermi_level_at_valence_band_top_eV": {"+3": 5.06, "0": 4.54, "-1": 5.99, "-2": 12.47, "-3": 17.41}, "formation_energy_with_fermi_level_in_mid_gap_eV": 2.69, "growth_for_these_energies": {"favours_the_defect": "most", "chemical_potentials_from_elements_at_0_K_eV": {"In": 0.0, "Si": -1.69}, "in_equilibrium_with": ["elemental In", "N₂ gas at 1000 K and 1 bar", "solid SiO₂ from the Materials Project"]}, "unpaired_electrons": {"0": 1, "-1": 0, "-3": 0}, "capture_of_a_carrier": {"charge_before": 0, "captures": "electron", "zero_phonon_line_eV": 5.16, "relaxation_energy_eV": 1.01, "mean_phonon_energy_meV": 88, "huang_rhys_factor": 11.5, "classical_barrier_to_nonradiative_capture_eV": 4.29, "emission_peak_if_radiative_eV": 4.16, "emission_width_at_300_K_eV": 0.72}}, "bader_charges": {"method": "Bader's partition of r²SCAN's density in our DFT code, on VASP's structures and spins, in units of e. They are usually much smaller than formal charges.", "by_the_cell's_charge": {"−1": {"guest": 1.79, "atom_that_it_replaces": 3.26, "nearest_neighbours": [{"element": "O", "count": 1, "mean_charge": -1.52, "in_the_perfect_crystal": -1.7}, {"element": "N", "count": 3, "mean_charge": -2.23, "in_the_perfect_crystal": -2.41}]}, "−3": {"guest": 1.11, "atom_that_it_replaces": 3.26, "nearest_neighbours": [{"element": "Si", "count": 1, "mean_charge": 2.56, "in_the_perfect_crystal": 3.26}, {"element": "N", "count": 3, "mean_charge": -2.27, "in_the_perfect_crystal": -2.41}]}}}, "second_code": {"method": "Our DFT code repeated the stable states in r²SCAN as single points on VASP's structures and spins, with its own PAW files and its own energies of the elements. It then searched each for a lower electronic state, with the spin free and the atoms held. The structures, the band edges, any change in a larger supercell and any hydrogen-like estimate are taken from the first calculation, so those aren't checked. For a localised carrier only the closed shell at its structure was repeated, since its energy is taken from that.", "levels_above_valence_band": {"(0/−1)": {"VASP_eV": 1.45, "dft_eV": 1.44, "difference_as_percent_of_the_gap": -0.2}, "(−1/−3)": {"VASP_eV": 5.71, "dft_eV": 5.73, "difference_as_percent_of_the_gap": 0.3}}, "formation_energy_from_the_elements_in_mid_gap": {"VASP_eV": 4.48, "dft_eV": 4.38, "difference_as_percent": -2.4}, "search_by_charge": {"−1": "It found no state more than 0.05 eV lower.", "−3": "It found no state more than 0.05 eV lower."}}, "g0w0": {"method": "Our DFT code ran G₀W₀ from r²SCAN, without spin–orbit coupling, on the host's own cell, with a k-mesh of 3×3×3, and on the defect's closed shells, with the supercell's 80 sites and one k-point. A closed shell's quasiparticle gives the level with the atoms held, and our own code corrects that for the cell's size, taking its charge as a point. VASP's energy of the relaxation that follows is added where an electron leaves, and subtracted where one arrives. A level that takes several electrons at once is the mean of its steps. These levels weren't converged in the cell's size or checked against measurements, and a d or f level can depend strongly on the functional from which G₀W₀ starts.", "host's_gap_eV": 7.62, "levels": {"(−1/−3)": {"r²SCAN's_level_as_percent_of_HSE06's_gap": 86, "G₀W₀'s_level_above_its_valence_band_eV": 6.38, "as_percent_of_its_gap": 84, "steps": [{"from_charge": -1, "to_charge": -2, "G₀W₀'s_level_with_the_atoms_held_eV": 8.53, "r²SCAN's_relaxation_energy_eV": 1.16}, {"from_charge": -3, "to_charge": -2, "G₀W₀'s_level_with_the_atoms_held_eV": 3.53, "r²SCAN's_relaxation_energy_eV": 1.6, "change_in_a_larger_supercell_eV": 0.26}]}}}}, "HSE06": {"method": {"name": "HSE06 supercell at one k-point, with the atoms relaxed from where r²SCAN left them after a search in PBEsol, and corrected for its size, with r²SCAN's changes of energy in a larger supercell of 160 atoms", "program": "Our DFT code, after the semilocal runs in VASP 6.6.1, with our own scripts for the search, the relaxations and the size correction", "known_error": "As it's run here, 22 levels of single acceptors were 0.12 eV from measured ones on average, or 29% of their mean depth. It gave no value for 2 more, which may be the harder ones. The tests of the method as it's run here weren't blind: the calculation, and our rules for which values count, were refined after results on those cases had been seen, though nothing was fitted to them. It usually binds a localised hole less deeply than the study in r²SCAN does."}, "values": {"host_band_gap_eV": 6.6, "stable_charges": [1, 0, -1, -3], "further_charges_may_be_stable": true, "transition_levels": [{"charges": "+1/0", "above_valence_band_eV": 0.17, "below_conduction_band_eV": 6.43}, {"charges": "0/-1", "above_valence_band_eV": 0.81, "below_conduction_band_eV": 5.79}, {"charges": "-1/-3", "above_valence_band_eV": 5.66, "below_conduction_band_eV": 0.94}], "capture_of_a_carrier": {"charge_before": 0, "captures": "electron", "zero_phonon_line_eV": 5.79, "relaxation_energy_eV": 1.13, "mean_phonon_energy_meV": 89, "huang_rhys_factor": 12.7, "classical_barrier_to_nonradiative_capture_eV": 4.81, "emission_peak_if_radiative_eV": 4.66, "emission_width_at_300_K_eV": 0.77}}}, "DD-RSH-CAM": {"method": {"name": "DD-RSH-CAM supercell at one k-point, with the atoms relaxed from where r²SCAN left them after a search in PBEsol, and corrected for its size, with r²SCAN's changes of energy in a larger supercell of 160 atoms", "program": "Our DFT code, after the semilocal runs in VASP 6.6.1, with our own scripts for the search, the relaxations and the size correction", "known_error": "As it's run here, 20 levels of single acceptors were 0.53 eV from measured ones on average, or 122% of their mean depth, and mostly too deep. We count that as a miss. It gave no value for 4 more, which may be the harder ones. The tests of the method as it's run here weren't blind: the calculation, and our rules for which values count, were refined after results on those cases had been seen, though nothing was fitted to them. Localised holes have come out over 1 eV too deep, which for Li in MgO is over 150% of the measured depth."}, "values": {"host_band_gap_eV": 8.13, "stable_charges": [3, 1, 0, -1, -3], "further_charges_may_be_stable": true, "transition_levels": [{"charges": "+3/+1", "above_valence_band_eV": 0.67, "below_conduction_band_eV": 7.46}, {"charges": "+1/0", "above_valence_band_eV": 1.19, "below_conduction_band_eV": 6.94}, {"charges": "0/-1", "above_valence_band_eV": 1.92, "below_conduction_band_eV": 6.21}, {"charges": "-1/-3", "above_valence_band_eV": 6.84, "below_conduction_band_eV": 1.29}], "capture_of_a_carrier": {"charge_before": 0, "captures": "electron", "zero_phonon_line_eV": 6.21, "relaxation_energy_eV": 1.23, "mean_phonon_energy_meV": 92, "huang_rhys_factor": 13.4, "classical_barrier_to_nonradiative_capture_eV": 5.03, "emission_peak_if_radiative_eV": 4.98, "emission_width_at_300_K_eV": 0.82}}}}, "agreement": "The functionals r²SCAN, HSE06 and DD-RSH-CAM agree that this defect can turn negative (an acceptor level), but not on whether it can also turn positive (a donor level): in r²SCAN it is stable at a charge of 0, −1 and −3; in HSE06 at +1, 0, −1 and −3; in DD-RSH-CAM at +3, +1, 0, −1 and −3. A level counts here however deep it is, and needn't dope the crystal. In r²SCAN a state at a disputed charge isn't counted, so that difference may not be real. Further charges may be stable in each. Of the levels that can be compared, (0/−1) differs most: r²SCAN, HSE06 and DD-RSH-CAM put it 22%, 12% and 24% of the way up their gaps, and differ by 12% of the gap. These results aren't independent: the hybrids start from r²SCAN's structures and spins, or from each other's, and try no other charge, and r²SCAN takes HSE06's band edges.", "formation_energy_from_the_elements_in_mid_gap": {"about": "The guest comes from its element at 0 K, and any atom that it replaces returns to its own, so no compound limits their chemical potentials. The Fermi level is in the middle of HSE06's gap, and each method has its own lowest charge there. The elements have r²SCAN's structures and magnetic orders in each method, but for weak moments and moves worth under 0.05 eV, and any change that r²SCAN found in a larger supercell is added in each. Unless it's noted otherwise, the r²SCAN and rev-vdW-DF2 values are VASP's, shifted by our DFT code's difference from it on single points in r²SCAN. The HSE06 value comes from the same code and supercells as its levels, with no dispersion forces. The rev-vdW-DF2 value comes from single points in VASP on r²SCAN's structures and spins, at each charge within 0.5 eV of the lowest in r²SCAN. HSE06's and rev-vdW-DF2's formation energies haven't been checked against measurements.", "r²SCAN": {"program": "VASP, shifted towards our DFT code", "charge": -1, "energy_eV": 4.38}, "HSE06": {"program": "our DFT code", "charge": -1, "energy_eV": 4.5, "by_charge_with_fermi_level_at_valence_band_top_eV": {"+1": 6.83, "0": 7.0, "−1": 7.8, "−3": 19.12}}, "rev-vdW-DF2": {"program": "VASP, shifted towards our DFT code", "charge": -1, "energy_eV": 4.23}, "agreement": {"on_the_sign": "they agree", "spread_eV": 0.27, "spread_as_percent_of_the_mean_size": 6}}, "explaining_quantities": {"about": "These are for the first supercell, and the charges that came out stable, except those whose energy is only an estimate. Each functional relaxes from the last one's structure, and stops once it's predicted to gain under 8 meV more (16 in r²SCAN, after its first step), so distances may be a few hundredths of an Å off its own minimum, or still the last one's. One k-point can split bonds that should be equal, by as much as 6% for a soft centre in a narrow gap, and so a splitting of that size doesn't show a real distortion. A guest's move off its site may be false too. Orbitals are Kohn–Sham ones at the supercell's one k-point, which misses the band edges, and count from that functional's own valence-band top with no correction for the cell's charge, so they aren't transition levels. The nearest atoms needn't all be bonded.", "host_band_edges_on_r²SCAN's_structure_with_the_mean_potentials_aligned": {"r²SCAN": {"valence_band_top_eV": 0.0, "conduction_band_bottom_eV": 5.63}, "HSE06": {"valence_band_top_eV": -0.72, "conduction_band_bottom_eV": 5.9}}, "host_static_permittivity_in_r²SCAN_principal_values": [5.4, 6.1, 6.5], "r²SCAN": {"moments_and_shares": "within VASP's atomic spheres", "nearest_atoms_of_the_replaced_atom_Å": {"O": [1.62], "N": [1.72, 1.72, 1.73]}, "by_charge": {"0": {"nearest_atoms_Å": {"O": [1.95], "N": [2.01, 2.04, 2.17]}, "guest_off_its_site_Å": 0.36, "largest_move_of_a_host_atom_Å": 0.7, "percent_of_the_trapped_carrier_on_the_guest": 2}, "-1": {"nearest_atoms_Å": {"O": [1.96], "N": [2.01, 2.04, 2.05]}, "guest_off_its_site_Å": 0.22, "largest_move_of_a_host_atom_Å": 0.66, "the_cell's_moment_μB": 0, "highest_filled_orbital": {"eV": 0.12, "percent_on_the_guest": 3}, "lowest_empty_orbital": {"eV": 5.91, "percent_on_the_guest": 20}}, "-3": {"nearest_atoms_Å": {"N": [2.12, 2.13, 2.2], "Si": [2.49]}, "guest_off_its_site_Å": 0.71, "largest_move_of_a_host_atom_Å": 1.98, "the_cell's_moment_μB": 0, "highest_filled_orbital": {"eV": 1.6, "percent_on_the_guest": 26}, "lowest_empty_orbital": {"eV": 5.69, "percent_on_the_guest": 31}}}}, "HSE06": {"moments_and_shares": "Hirshfeld's and Voronoi's, in our DFT code", "nearest_atoms_of_the_replaced_atom_Å": {"O": [1.62], "N": [1.72, 1.72, 1.73]}, "by_charge": {"+1": {"nearest_atoms_Å": {"O": [1.92], "N": [2.02, 2.07, 2.13]}, "guest_off_its_site_Å": 0.33, "largest_move_of_a_host_atom_Å": 0.7, "the_cell's_moment_μB": 2, "moment_on_the_guest_μB": 0.04, "highest_filled_orbital": {"eV": -0.2, "percent_on_the_guest": 0}, "lowest_empty_orbital": {"eV": 1.09, "percent_on_the_guest": 2}}, "0": {"nearest_atoms_Å": {"O": [1.94], "N": [1.99, 2.03, 2.17]}, "guest_off_its_site_Å": 0.35, "largest_move_of_a_host_atom_Å": 0.68, "the_cell's_moment_μB": 1, "moment_on_the_guest_μB": 0.02, "highest_filled_orbital": {"eV": -0.02, "percent_on_the_guest": 1}, "lowest_empty_orbital": {"eV": 1.45, "percent_on_the_guest": 1}}, "-1": {"nearest_atoms_Å": {"O": [1.97], "N": [2.02, 2.04, 2.05]}, "guest_off_its_site_Å": 0.2, "largest_move_of_a_host_atom_Å": 0.65, "the_cell's_moment_μB": 0, "highest_filled_orbital": {"eV": 0.11, "percent_on_the_guest": 1}, "lowest_empty_orbital": {"eV": 6.89, "percent_on_the_guest": 12}}, "-3": {"nearest_atoms_Å": {"N": [2.11, 2.12, 2.18], "Si": [2.51]}, "guest_off_its_site_Å": 0.69, "largest_move_of_a_host_atom_Å": 1.98, "the_cell's_moment_μB": 0, "highest_filled_orbital": {"eV": 1.8, "percent_on_the_guest": 23}, "lowest_empty_orbital": {"eV": 6.66, "percent_on_the_guest": 20}}}}, "DD-RSH-CAM": {"moments_and_shares": "Hirshfeld's and Voronoi's, in our DFT code", "nearest_atoms_of_the_replaced_atom_Å": {"O": [1.61], "N": [1.72, 1.72, 1.73]}, "by_charge": {"+3": {"nearest_atoms_Å": {"O": [1.98], "N": [2.05, 2.41, 2.47]}, "guest_off_its_site_Å": 2.19, "largest_move_of_a_host_atom_Å": 1.42, "the_cell's_moment_μB": 0, "highest_filled_orbital": {"eV": -0.01, "percent_on_the_guest": 0}, "lowest_empty_orbital": {"eV": 5.31, "percent_on_the_guest": 0}}, "+1": {"nearest_atoms_Å": {"O": [1.9], "N": [2.01, 2.08, 2.13]}, "guest_off_its_site_Å": 0.33, "largest_move_of_a_host_atom_Å": 0.7, "the_cell's_moment_μB": 2, "moment_on_the_guest_μB": 0.04, "highest_filled_orbital": {"eV": -0.23, "percent_on_the_guest": 0}, "lowest_empty_orbital": {"eV": 3.24, "percent_on_the_guest": 2}}, "0": {"nearest_atoms_Å": {"O": [1.92], "N": [2.0, 2.02, 2.16]}, "guest_off_its_site_Å": 0.34, "largest_move_of_a_host_atom_Å": 0.67, "the_cell's_moment_μB": 1, "moment_on_the_guest_μB": 0.02, "highest_filled_orbital": {"eV": -0.05, "percent_on_the_guest": 1}, "lowest_empty_orbital": {"eV": 3.62, "percent_on_the_guest": 2}}, "-1": {"nearest_atoms_Å": {"O": [1.95], "N": [2.02, 2.03, 2.05]}, "guest_off_its_site_Å": 0.19, "largest_move_of_a_host_atom_Å": 0.64, "the_cell's_moment_μB": 0, "highest_filled_orbital": {"eV": 0.11, "percent_on_the_guest": 1}, "lowest_empty_orbital": {"eV": 8.54, "percent_on_the_guest": 7}}, "-3": {"nearest_atoms_Å": {"N": [2.11, 2.11, 2.17], "Si": [2.53]}, "guest_off_its_site_Å": 0.68, "largest_move_of_a_host_atom_Å": 2.01, "the_cell's_moment_μB": 0, "highest_filled_orbital": {"eV": 2.0, "percent_on_the_guest": 25}, "lowest_empty_orbital": {"eV": 8.25, "percent_on_the_guest": 18}}}}}, "structure": {"host": {"relaxed_in": "r²SCAN", "relaxed_by": "our DFT code", "cell": {"a": 8.885, "b": 5.501, "c": 4.856}, "sites": [["Si", "8b", 0.1768, 0.1507, 0], ["O", "4a", 0, 0.2111, 0.0515], ["N", "8b", 0.2182, 0.1241, 0.6551]], "starting_structure": "a measured one from the Crystallography Open Database"}, "defect_in_r²SCAN": {"supercell_vectors_Å": [[8.885, -5.501, 0.0], [-8.885, -5.501, 0.0], [0.0, -5.501, -9.712]], "the_16_nearest_atoms_from_the_guest_by_charge_Å": {"0": [["O", -1.74, 0.55, 0.67], ["N", 0.69, -0.41, -1.84], ["N", 1.5, 1.07, 0.89], ["N", 0.54, -1.9, 0.88], ["Si", 1.63, 0.84, -2.4], ["Si", 1.66, 2.54, 0.08], ["N", 1.2, 2.33, -1.59], ["Si", 0.26, -1.91, -2.41], ["Si", -3.1, -0.12, 0.17], ["Si", 1.67, 0.87, 2.54], ["Si", 0.26, -1.9, 2.59], ["O", -1.3, -2.17, -2.06], ["N", 0.7, -0.39, 3.25], ["Si", 1.54, -3.05, 0.04], ["N", -3.29, -0.34, -1.54], ["N", 1.13, -3.18, -1.6]], "-1": [["O", -1.76, 0.72, 0.51], ["N", 0.56, -0.27, -1.91], ["N", 1.45, 1.19, 0.81], ["N", 0.34, -1.86, 0.8], ["Si", 0.15, -1.8, 2.45], ["Si", 1.53, 0.97, -2.47], ["Si", 0.19, -1.79, -2.47], ["Si", 1.59, 0.98, 2.46], ["Si", 1.59, 2.66, 0.01], ["Si", -3.12, 0.01, 0.09], ["N", 1.13, 2.47, -1.66], ["Si", 1.4, -2.89, 0.02], ["N", 0.61, -0.27, 3.16], ["O", -1.39, -2.07, -2.17], ["N", 1.07, -3.05, -1.68], ["N", -3.28, -1.57, 0.8]], "-3": [["N", 1.01, -0.37, -1.82], ["N", 1.64, 1.06, 0.84], ["N", 0.8, -1.86, 0.84], ["Si", -2.47, -0.16, 0.25], ["O", -1.97, 0.08, 1.99], ["Si", 0.65, -1.87, -2.43], ["Si", 0.58, -1.89, 2.49], ["Si", 2.0, 2.5, 0.07], ["Si", 1.97, 0.84, -2.39], ["O", -0.92, -2.21, -2.15], ["Si", 1.98, 0.85, 2.46], ["N", 1.61, 2.37, -1.63], ["N", -2.94, -0.41, -1.55], ["N", 1.05, -0.39, 3.24], ["Si", 1.83, -2.92, 0.06], ["N", -2.86, -1.79, 0.85]]}}}, "notes": {"on all the methods": ["Charges from +3 to −5 were calculated, in a supercell of 80 atoms whose images lie 10.4 Å apart. There, at one mean-value k-point, away from Γ, VASP relaxed 91 defect structures with PBEsol, and then, with r²SCAN, the best at each charge that the defect held. A relaxation stops, often at its first step in the second functional, once it is predicted to gain under 4 meV more in the first or 8 meV in the second (16 after its first step), and that gain is counted. One that runs out of steps may have up to 50 meV left. The size correction (after Kumagai and Oba) uses a static permittivity of 5.4 to 6.5 by axis. Of the structures in PBEsol, 16 began from random distortions, at charges of −1 and −3. Where PBEsol left other forms near the best there, the lowest few were relaxed in r²SCAN too. Last, eleven in PBEsol began from the best structure of a nearby charge, which led to a lower state at a charge of −3. That stage, with its finds carried to nearby charges, lowered the first supercell's own state by 0.21 eV at −3. Since the first supercell's size can decide between close structures, one more of them, at a charge of −3, was relaxed in r²SCAN in a larger one too. No clearly lower state came of that.", "Only the nearest neighbours are listed, so longer bonds may be left out.", "Every value leaves out spin–orbit coupling, which in r²SCAN hardly changes the host's gap.", "The host was relaxed with its symmetry kept. On a coarser k-mesh that both codes took, VASP's gap with the supercell's PAW files differs from our DFT code's in HSE06 by +0.005 eV (+0.1%), and in DD-RSH-CAM by +0.015 eV (+0.2%).", "DD-RSH-CAM's share of exact exchange comes from the electronic permittivity in r²SCAN, and wasn't made self-consistent. Fitted to the screening in the random-phase approximation on r²SCAN's bands, its inverse range is 1.41 Å⁻¹.", "The search can still miss a lower structure. In 91 settled defects of a random sample, twelve further random starting structures at each charge that they held lowered the least energy at some Fermi level by over 0.1 eV in 11, in r²SCAN's first supercell. The median of those falls was 0.4 eV (17% of the gap), and the largest 1.9 eV. Counting unstable charges too, 27 of 424 states fell by over 0.1 eV. This record's values include no such further random structures.", "At a charge of −3, the search's last stage replaced its earlier state, for a gain of under 0.5 eV. That earlier state could still be the lower in a larger supercell or a hybrid.", "To scale any error here, 0.1 eV is 1.5% of this crystal's gap in HSE06. The tests and other runs of ours that the methods' notes cite mostly used earlier builds of the programs."], "on r²SCAN": ["Aligned by the mean electrostatic potential, HSE06's valence-band top lies 0.72 eV below r²SCAN's, and its conduction-band bottom 0.27 eV above r²SCAN's, whose gap is 5.63 eV with the supercell's settings. Unless it is said below, a deep level stays put while those edges move, so its depth changes by that edge's shift.", "With r²SCAN, VASP also relaxed the states that are stable or nearly so in a larger supercell, of 160 atoms whose images lie 13.2 Å apart, and corrected them likewise. That changed their energies by −0.07 eV at 0 with the hole trapped, −0.12 eV at −1, −0.12 eV at −2 and +0.14 eV at −3. The results include those changes, while the structures and the relaxation that follows a capture are the first cell's. Any other charge takes the change of the nearest one that was repeated without a trapped carrier. Counting from the valence-band top, the first cell alone gave (0/−1) at 1.50 eV; (−1/−3) at 5.58 eV. A still larger cell might move (−1/−3) and the formation energy by up to as much again, either way.", "At the level (0/−1) the hole is localised on a single N (one with 1 In and 2 Si neighbours). Its energy is taken from the orbital that it empties, in the distorted cell with that orbital filled, since r²SCAN would spread it out, and moves with the valence-band top from r²SCAN to HSE06. The level (−1/−3) takes more than one electron at once (negative U), and there the charge −2 lies 0.77 eV higher. It isn't known whether the defect can turn positive, since no starting structure put a second hole into the first one's distortion.", "At a charge of −1, it has 1 O at 1.96 Å and 3 N at 2.01 to 2.05 Å, where Si had 1 O at 1.62 Å and 3 N at 1.72 Å. At a charge of −3, it has 3 N at 2.12 to 2.20 Å and 1 Si at 2.49 Å, where Si had 1 O at 1.62 Å and 3 N at 1.72 Å (of which 1 O is now 2.80 Å away), and lies 0.7 Å off the site, and one O atom has moved 2.0 Å away from the defect's site. At a charge of 0 the defect has the localised hole. 73% of its orbital is on one N. The N's 2 bonds to Si, of 1.67 Å, lengthen by 0.07 Å, and its bond to In, of 2.05 Å, lengthens by 0.11 Å.", "At a charge of +3 it or the atoms near it can rearrange, but the best such structure that was found misses being stable by 0.52 eV where it comes nearest: it has 2 O at 2.02 to 2.39 Å and 3 N at 2.06 to 2.50 Å, where Si had 1 O at 1.62 Å and 3 N at 1.72 Å (of which 2 N are now 3.58 to 3.90 Å away), and lies 2.2 Å off the site, and one N atom has moved 1.3 Å off its site, and two N have formed a bond of 1.24 Å.", "At a charge of 0 the defect can capture an electron from the conduction-band bottom, which frees 5.16 eV. The atoms then move, by 2.2 amu^½ Å in mass-weighted distance, and give 1.01 eV to phonons, so the emission peaks at 4.16 eV. Of that relaxation, 0.29 eV is the correction for the cell's size, mostly for the ions' polarisation beyond it. The motion and its forces are only those within the cell. By the forces that set off that motion, the phonons' mean energy is 88 meV, and so the Huang–Rhys factor is 11. That makes the band 0.70 eV wide at half its height in the cold, and 0.72 eV at 300 K. The two states' parabolas cross 4.3 eV up, which is the classical barrier to capture without light. Any error in HSE06's gap passes into these energies. Stiff modes rule the phonons' mean energy, so the Huang–Rhys factor is a lower bound. The electron is taken from its band's edge, though by this method it first traps itself in this crystal, by perhaps 0.17 eV, which would lower the zero-phonon line by as much. In our tests of an earlier version of this method in GaN, emission peaks were 0.15 to 0.9 eV too low, or 4 to 26% of its gap.", "These further numbers aren't settled. A state at a charge of +1 isn't counted, since this method can't put a further, loosely held hole on the same footing as the trapped first one. If it is counted, then by r²SCAN's own states, at +3, +2, +1, 0, −1, −2, −3, −4 and −5, without the trapped one, (+3/+1) lies 0.07 eV above the valence-band top, and (+1/−1) lies 0.40 eV above the valence-band top. A carrier in a wide orbital is counted from its band edge there, and moves with it from r²SCAN to HSE06. The energy of so spread a hole depends on the cell. At its one k-point, the perfect crystal's highest filled level lies 0.10 eV below the valence-band top.", "By this method a hole also traps itself in the perfect crystal, by 0.26 eV, so no more than the rest of its depth binds it to the defect.", "With the Fermi level at the valence-band top, the formation energy is 5.97 eV at a charge of +2, 25.15 eV at −4 and 32.02 eV at −5. By these runs those charges are never stable, and in a larger cell the defect may not keep them.", "N₂ and O₂ are taken as no richer than at 1000 K and 1 bar, and all else is at 0 K. With the Fermi level less than 0.81 eV below the conduction-band bottom its energy is below zero, so it would form until it had pushed the Fermi level back.", "The supercell's shape and volume were held, and the strain around this In reaches its images, so the formation energies may be too high or too low.", "The size correction reaches 2.6 eV in the first supercell, so the energy at a charge of +3 and −3 is less sure. HSE06 often makes so wide a gap too narrow, by a few tenths of an eV or, in the widest, by over 2 eV, so levels may lie further from one edge or both than is given, and one just inside the true gap may be missed. The edges' error also passes into the formation energies of charged states, and of those with a shallow or localised carrier.", "The chemical potentials rest on energies at 0 K in r²SCAN, by our DFT code, of the elements, the host and any competing phases, each relaxed within its symmetry and searched for lower magnetic states in small cells. Those phases were picked from lists of known and predicted crystals by earlier calculations and learned potentials' estimates, so one may have been missed. Unmeasured cells that seem to be only the host with a little of the guest weren't counted."], "on HSE06": ["Our DFT code then relaxed the perfect cell and ten of the defect's structures in HSE06, on the same lattice. The perfect cell's atoms hardly moved. The valence-band top and the gap of 6.60 eV are HSE06's by our DFT code for the crystal's own cell, whose atoms were relaxed likewise, but on a k-mesh and with its symmetry kept. That narrowed the gap by 0.02 eV.", "At each structure's end our DFT code searched for a lower electronic state, with the net spin free. The atoms were held in that search, so it can miss a state that is lower only once they have moved. For the states that count it found none more than 0.03 eV lower.", "With r²SCAN, VASP also relaxed the states that are stable or nearly so in a larger supercell, of 160 atoms whose images lie 13.2 Å apart, and corrected them likewise. That changed their energies by −0.07 eV at 0, −0.12 eV at −1, −0.12 eV at −2 and +0.14 eV at −3. HSE06 wasn't run in that cell, and its energies at those charges are given the same changes. A still larger cell might move a level by up to as much again, either way. Any other charge takes the change of the nearest one that was repeated without a trapped carrier. Where its own hole is spread and not trapped, that state takes the change of the one without it.", "As the Fermi level rises through the gap, the defect's charge goes from +1 to 0, then −1, then −3. (+1/0) lies 0.17 eV above the valence-band top and 6.43 eV below the conduction-band bottom. (0/−1) lies 0.81 eV above the valence-band top and 5.79 eV below the conduction-band bottom. (−1/−3) lies 5.66 eV above the valence-band top and 0.94 eV below the conduction-band bottom. It takes more than one electron at once (negative U), and there the charge −2 lies 0.94 eV higher.", "Counting from the valence-band top, the study from r²SCAN's energies, in HSE06's gap of 6.62 eV on r²SCAN's structure, has (0/−1) at 1.45 eV; (−1/−3) at 5.71 eV. That study's energy at a charge of 0 isn't plain r²SCAN's, whose self-interaction tends to spread a carrier. The trapped hole's energy is taken from its orbital, as calculated in the same structure without that carrier.", "At a charge of −1, it has 1 O at 1.97 Å and 3 N at 2.02 to 2.05 Å, where Si had 1 O at 1.62 Å and 3 N at 1.72 Å. At a charge of 0, with one unpaired electron and 71% of the atoms' spin on one N, it has 1 O at 1.94 Å and 3 N at 1.99 to 2.17 Å, where Si had 1 O at 1.62 Å and 3 N at 1.72 Å, and lies 0.3 Å off the site. At a charge of +1, with two unpaired electrons and 69% of the atoms' spin on two N, it has 1 O at 1.92 Å and 3 N at 2.02 to 2.13 Å, where Si had 1 O at 1.62 Å and 3 N at 1.72 Å, and lies 0.3 Å off the site, and one O atom has moved 0.7 Å away from the defect's site. At a charge of −3, it has 3 N at 2.11 to 2.18 Å and 1 Si at 2.51 Å, where Si had 1 O at 1.62 Å and 3 N at 1.72 Å (of which 1 O is now 2.81 Å away), and lies 0.7 Å off the site, and one O atom has moved 2.0 Å away from the defect's site.", "At a charge of +3 it can rearrange, but the best such structure that was found misses being stable by 0.05 eV where it comes nearest: it has 2 O at 2.01 to 2.40 Å and 2 N at 2.07 to 2.37 Å, where Si had 1 O at 1.62 Å and 3 N at 1.72 Å (of which 2 N are now 3.59 to 3.91 Å away), and lies 2.2 Å off the site, and one N atom has moved 1.4 Å off its site, and two N have formed a bond of 1.24 Å.", "The defect's own relaxation in HSE06 gained 0.02 eV at +3, 0.02 eV at +2, 0.40 eV at +1, 0.01 eV at 0, 0.02 eV at −1, 0.02 eV at −2, 0.01 eV at −3, 0.01 eV at −4 and 0.03 eV at −5. With self-interaction taken out, the study in r²SCAN traps a hole 1.45 eV from the valence-band top, at a charge of 0. Methods can differ by half an eV or more on such a carrier, even on one structure.", "At a charge of 0 the defect can capture an electron from the conduction-band bottom, which frees 5.79 eV. The atoms then move, by 2.2 amu^½ Å in mass-weighted distance, and give 1.13 eV to phonons, so the emission peaks at 4.66 eV. Of that relaxation, 0.29 eV is the correction for the cell's size, mostly for the ions' polarisation beyond it. The motion and its forces are only those within the cell. By the forces that set off that motion, the phonons' mean energy is 89 meV, and so the Huang–Rhys factor is 13. That makes the band 0.75 eV wide at half its height in the cold, and 0.77 eV at 300 K. The two states' parabolas cross 4.8 eV up, which is the classical barrier to capture without light. Any error in HSE06's gap passes into these energies. Stiff modes rule the phonons' mean energy, so the Huang–Rhys factor is a lower bound. This hybrid's light, as it's calculated here, wasn't checked against measurement.", "No starting structure put a second hole into the first one's distortion, so a state with two may lie lower than any here, which would deepen its level or add one.", "HSE06 often makes so wide a gap too narrow, by a few tenths of an eV or, in the widest, by over 2 eV, so levels may lie further from one edge or both than is given, and one just inside the true gap may be missed.", "The search can miss holes that are trapped on separate anions, and the hybrid was given a further start for them only where its notes say so, on one choice of atoms. So a state with several holes may lie lower than any here, by some tenths of an eV or more, which would move or add levels on the valence band's side."], "on DD-RSH-CAM": ["Our DFT code then relaxed the perfect cell and ten of the defect's structures in DD-RSH-CAM, on the same lattice. The perfect cell's atoms moved by up to 0.09 Å, which gained 0.27 eV, and the defect's structures were given the same moves beforehand. The valence-band top and the gap of 8.13 eV are DD-RSH-CAM's by our DFT code for the crystal's own cell, whose atoms were relaxed likewise, but on a k-mesh and with its symmetry kept. That narrowed the gap by 0.09 eV. DD-RSH-CAM's share of exact exchange falls from 100% at short range to 31% at long range, which is the inverse of the crystal's electronic permittivity, and is half way between at 0.3 Å.", "At each structure's end our DFT code searched for a lower electronic state, with the net spin free. The atoms were held in that search, so it can miss a state that is lower only once they have moved. For the states that count it found none more than 0.03 eV lower.", "With r²SCAN, VASP also relaxed the states that are stable or nearly so in a larger supercell, of 160 atoms whose images lie 13.2 Å apart, and corrected them likewise. That changed their energies by −0.07 eV at 0, −0.12 eV at −1, −0.12 eV at −2 and +0.14 eV at −3. DD-RSH-CAM wasn't run in that cell, and its energies at those charges are given the same changes. A still larger cell might move a level by up to as much again, either way. Any other charge takes the change of the nearest one that was repeated without a trapped carrier. Where its own hole is spread and not trapped, that state takes the change of the one without it.", "As the Fermi level rises through the gap, the defect's charge goes from +3 to +1, then 0, then −1, then −3. (+3/+1) lies 0.67 eV above the valence-band top and 7.46 eV below the conduction-band bottom. It takes more than one electron at once (negative U), and there the charge +2 lies 0.52 eV higher. (+1/0) lies 1.19 eV above the valence-band top and 6.94 eV below the conduction-band bottom. (0/−1) lies 1.92 eV above the valence-band top and 6.21 eV below the conduction-band bottom. (−1/−3) lies 6.84 eV above the valence-band top and 1.29 eV below the conduction-band bottom. It takes more than one electron at once (negative U), and there the charge −2 lies 0.97 eV higher.", "Counting from the valence-band top, the study from r²SCAN's energies, in HSE06's gap of 6.6 eV, has (0/−1) at 1.45 eV; (−1/−3) at 5.71 eV. That puts (0/−1) 5.16 eV and (−1/−3) 0.91 eV below HSE06's conduction-band bottom. That study's energy at a charge of 0 isn't plain r²SCAN's, whose self-interaction tends to spread a carrier. The trapped hole's energy is taken from its orbital, as calculated in the same structure without that carrier.", "At a charge of −1, it has 1 O at 1.95 Å and 3 N at 2.02 to 2.05 Å, where Si had 1 O at 1.61 Å and 3 N at 1.72 Å. At a charge of 0, with one unpaired electron and 76% of the atoms' spin on one N, it has 1 O at 1.92 Å and 3 N at 2.00 to 2.16 Å, where Si had 1 O at 1.61 Å and 3 N at 1.72 Å, and lies 0.3 Å off the site. At a charge of +1, with two unpaired electrons and 76% of the atoms' spin on two N, it has 1 O at 1.90 Å and 3 N at 2.01 to 2.13 Å, where Si had 1 O at 1.61 Å and 3 N at 1.72 Å, and lies 0.3 Å off the site, and one O atom has moved 0.7 Å away from the defect's site. At a charge of −3, it has 3 N at 2.11 to 2.17 Å and 1 Si at 2.53 Å, where Si had 1 O at 1.61 Å and 3 N at 1.72 Å (of which 1 O is now 2.81 Å away), and lies 0.7 Å off the site, and one O atom has moved 2.0 Å away from the defect's site. At a charge of +3, it has 1 O at 1.98 Å and 3 N at 2.05 to 2.47 Å, where Si had 1 O at 1.61 Å and 3 N at 1.72 Å (of which 2 N are now 3.58 to 3.91 Å away), and lies 2.2 Å off the site, and one N atom has moved 1.4 Å off its site, and two N have formed a bond of 1.22 Å.", "At a charge of −5 it can rearrange, but the best such structure that was found misses being stable by 0.54 eV where it comes nearest: it has 3 N at 2.14 to 2.19 Å and 1 Si at 2.55 Å, where Si had 1 O at 1.61 Å and 3 N at 1.72 Å (of which 1 O is now 2.72 Å away), and lies 0.7 Å off the site, and one O atom has moved 1.9 Å away from the defect's site.", "The defect's own relaxation in DD-RSH-CAM gained 0.11 eV at +3, 0.90 eV at +2, 0.75 eV at +1, 0.04 eV at 0, 0.05 eV at −1, 0.06 eV at −2, 0.13 eV at −3, 0.17 eV at −4 and 0.15 eV at −5. With self-interaction taken out, the study in r²SCAN traps a hole 1.45 eV from the valence-band top, at a charge of 0. Methods can differ by half an eV or more on such a carrier, even on one structure.", "At a charge of 0 the defect can capture an electron from the conduction-band bottom, which frees 6.21 eV. The atoms then move, by 2.2 amu^½ Å in mass-weighted distance, and give 1.23 eV to phonons, so the emission peaks at 4.98 eV. Of that relaxation, 0.30 eV is the correction for the cell's size, mostly for the ions' polarisation beyond it. The motion and its forces are only those within the cell. By the forces that set off that motion, the phonons' mean energy is 92 meV, and so the Huang–Rhys factor is 13. That makes the band 0.79 eV wide at half its height in the cold, and 0.82 eV at 300 K. The two states' parabolas cross 5.0 eV up, which is the classical barrier to capture without light. Any error in DD-RSH-CAM's gap passes into these energies. Stiff modes rule the phonons' mean energy, so the Huang–Rhys factor is a lower bound. This hybrid's light, as it's calculated here, wasn't checked against measurement.", "No starting structure put a second hole into the first one's distortion, so a state with two may lie lower than any here, which would deepen its level or add one.", "In our tests on oxides of Zn, Cd or main-group metals, DD-RSH-CAM's gap was usually wider than the measured one, in nine of them by 0.7 eV on average. So this gap may be too wide, and levels may lie nearer one edge or both than is given.", "The search can miss holes that are trapped on separate anions, and the hybrid was given a further start for them only where its notes say so, on one choice of atoms. So a state with several holes may lie lower than any here, by some tenths of an eV or more, which would move or add levels on the valence band's side.", "At a charge of +3 it has moved so far that it is really an interstitial beside a vacancy.", "This In has no valence electron left to give once the defect's charge is −1, so at +3 the further holes are on the host's atoms."]}, "run_times": ["HSE06 single point, with a search for lower states, in our DFT code (80 atoms): 199 s on 8 vCPUs (AMD EPYC).", "HSE06 relaxation, with a search for lower states, in our DFT code, 2 runs (80 atoms): 94 to 258 s each on 8 vCPUs (AMD EPYC).", "HSE06 band edges of the host in our DFT code (10 atoms): 11 s on 16 vCPUs (AMD EPYC).", "HSE06 relaxation of the host's own cell in our DFT code (10 atoms): 100 s on 8 vCPUs (Intel Xeon).", "HSE06 band edges of the host in our DFT code (10 atoms): 27 s on 8 vCPUs (Intel Xeon).", "HSE06 relaxation, with a search for lower states, in our DFT code, 9 runs (80 atoms): 13 to 31 s each on one H200.", "DD-RSH-CAM single point, with a search for lower states, in our DFT code (80 atoms): 254 s on 8 vCPUs (AMD EPYC).", "DD-RSH-CAM relaxation, with a search for lower states, in our DFT code, 2 runs (80 atoms): 207 to 481 s each on 8 vCPUs (AMD EPYC).", "DD-RSH-CAM band edges of the host in our DFT code (10 atoms): 16 s on 16 vCPUs (AMD EPYC).", "DD-RSH-CAM relaxation of the host's own cell in our DFT code (10 atoms): 52 s on 8 vCPUs (AMD EPYC).", "DD-RSH-CAM band edges of the host in our DFT code (10 atoms): 79 s on 8 vCPUs (Intel Xeon).", "DD-RSH-CAM relaxation, with a search for lower states, in our DFT code, 9 runs (80 atoms): 21 to 56 s each on one H200.", "HSE06 single point, with a search for lower states, in our DFT code (80 atoms): 9 s on one H200.", "DD-RSH-CAM single point, with a search for lower states, in our DFT code (80 atoms): 12 s on one H200.", "HSE06 single point of a reference in our DFT code, 2 runs (1 to 2 atoms): 11 to 26 s each on 8 vCPUs (AMD EPYC).", "r²SCAN single point, with a search for lower states, in our DFT code, 4 runs (80 atoms): 34 to 70 s each on 8 vCPUs (AMD EPYC, Intel Xeon).", "r²SCAN single point of a reference in our DFT code, 2 runs (1 to 2 atoms): 3 to 4 s each on 8 vCPUs (AMD EPYC).", "G₀W₀ of the host in our DFT code (10 atoms): 10 s on 16 vCPUs (AMD EPYC).", "G₀W₀ of a doped supercell in our DFT code, 2 runs (80 atoms): 50 to 77 s each on 16 vCPUs (AMD EPYC)."]}